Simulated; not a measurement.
{"formula": "MgZnTeSe", "space_group": "R3m", "property": "self-trapping of a carrier as a small polaron", "of": {"carrier": "hole"}, "method": {"name": "r²SCAN+rVV10 supercell at one k-point, searched from several distortions in PBEsol, with the carrier's self-interaction avoided by taking its energy from an orbital of the distorted, neutral cell and its forces from a run with a twentieth of it", "program": "VASP 6.6.1, with our DFT code for the permittivities", "known_error": "In 34 cases in oxides and halides, of which only three were free holes, it agreed with measurement on whether a carrier traps itself."}, "notes": ["The values leave out spin–orbit coupling.", "The remaining notes are on the crystal's structure and ground state.", "The gap in r²SCAN+rVV10 is typically 20 to 30% too narrow, by our tests.", "With spin–orbit coupling a gap in r²SCAN+rVV10 is usually too narrow, so it needn't be nearer the real one than the gap without."], "caution": "Some of these results are doubtful; see the notes after them.", "structure": {"cell": {"a": 4.263, "c": 20.817}, "sites": [["Mg", "3a", 0, 0, 0], ["Zn", "3a", 0, 0, 0.4881], ["Te", "3a", 0, 0, 0.8654], ["Se", "3a", 0, 0, 0.37]], "relaxed_in": "r²SCAN+rVV10", "starting_structure": "a calculated one, made by putting other elements into a structure from the Materials Project or the Crystallography Open Database and relaxing it with the learned potential PET-OMat"}, "values": {"trapping_energy_eV": 0.0}, "ground_state": {"method": "r²SCAN+rVV10", "program": "our DFT code", "energy_above_hull_meV_per_atom": 38, "magnetic_order": "none"}, "notes_on_the_results": {"notes": ["The supercell has 48 atoms, and its images lie 11.3 Å apart. In that cell, at one mean-value k-point, away from Γ, VASP relaxed four starting distortions with PBEsol, in which none bound the hole, and then the likeliest of them with r²SCAN+rVV10. In r²SCAN+rVV10, at that k-point, the undistorted cell's highest filled orbital is 70% on Te, 20% on Zn and 10% on Se, counting only what lies within spheres about the atoms.", "No self-trapped hole was found. From the likeliest starting structure it spread too far to count as localised in both functionals, even when the forces that it exerts on the atoms were artificially increased. So the trapping energy is given as 0. A large polaron, wider than the cell, isn't ruled out.", "A starting distortion around a single atom was calculated for Te and Se, and for no other element. The valence-band top is mixed with Zn's 3d levels, which r²SCAN+rVV10 puts too high. That favours a free hole, so a hole that would trap itself may have been missed."]}, "run_times": {"this_property": ["Our DFT code, r²SCAN single point, 2 runs (4 atoms): 8 s (108 k-points) and 24 s (392 k-points) on 4 vCPUs.", "Our DFT code, r²SCAN single point with band energies, 2 runs (4 atoms, 108 k-points): 4 s (bands at 3 k-points) and 12 s (bands at 68 k-points) on 4 vCPUs (Intel Xeon).", "Our DFT code, r²SCAN DFPT Γ-point phonons, permittivity and Born charges with their ground state (4 atoms, 196 k-points, further k-points of its own for the field's response): 57 s on 4 vCPUs (AMD EPYC)."]}}